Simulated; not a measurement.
{"series": "CCCC*, on the clean faces of conductors", "what_changes": "the face", "about": "These values are gathered from the members' own records, and the series may have further members that aren't given here. A pair of members is compared in the methods that have both. The methods disagree on it if two put it in opposite orders, each by more than any stated margin, and it's otherwise too close to tell if one is within that margin. Signs are counted likewise. A percentage is null where the mean size is within the margin. Agreement between methods doesn't show that they're right.", "quantities": [{"quantity": "the energy of 4 CH4(g) → CCCC* + 8 H2(g), in eV", "methods_and_checks": ["Plane-wave PAW DFT. rev-vdW-DF2 made the structures and vibrations, from starts that learned potentials proposed, and r²SCAN+rVV10, optB88-vdW and RPBE are single points on those structures. optB88-vdW is close kin to rev-vdW-DF2, so their agreement shows little, and RPBE has no dispersion, so it binds large fragments too weakly. A star marks what is adsorbed. Each fragment is alone in its cell on a clean face, where a film that grows is crowded and rough. Energies are electronic, with no zero-point energy unless they say so. Against 9 binding energies of H, O and small molecules on Ru, Rh and Ir, derived from measurements, the mean absolute error was 0.33 eV (29% of the mean size) in rev-vdW-DF2, 0.49 (43%) in r²SCAN+rVV10, 0.33 (29%) in optB88-vdW and 0.29 (25%) in RPBE. In rev-vdW-DF2, all of them were too strong. RPBE's error is mostly that of NH₃ and two alkanes, which it binds too weakly or not at all. In rev-vdW-DF2, 7 differences between them of over 0.2 eV (0.61 on average) were 25% off, and 100% had the right sign. So rev-vdW-DF2 missed our pass mark (0.2 eV and 25%, with differences under 50% off and 85% right in sign). Trends between faces are barely tested. No measured case had a halogen, a precursor or a large ligand, or was on Mo or a compound. No measured case had B, Si, P, a bare cluster or a C–C scission, and the error in an energy of formation grows with each atom."], "members": [{"member": "Al₃Sc(111)", "rev-vdW-DF2": 6.94, "r²SCAN+rVV10": 7.75, "optB88-vdW": 6.75, "RPBE": 8.1}, {"member": "Al₃Ta(110)", "rev-vdW-DF2": 7.48, "r²SCAN+rVV10": 8.55, "optB88-vdW": 7.38, "RPBE": 8.93}, {"member": "Al₃Ti(110)", "rev-vdW-DF2": 6.86, "r²SCAN+rVV10": 7.85, "optB88-vdW": 6.7, "RPBE": 8.37}, {"member": "C54-TiSi₂(111)", "note": "It moves an atom of the slab by 1.1 Å, so it doesn't simply lie on the face as that was cut.", "rev-vdW-DF2": 6.93, "r²SCAN+rVV10": 7.96, "optB88-vdW": 6.87, "RPBE": 8.28}, {"member": "CoAl(110)", "rev-vdW-DF2": 6.49, "r²SCAN+rVV10": 6.96, "optB88-vdW": 6.58, "RPBE": 7.73}, {"member": "CoSi(100)", "rev-vdW-DF2": 8.05, "r²SCAN+rVV10": 8.8, "optB88-vdW": 7.99, "RPBE": 9.1}, {"member": "CoSi₂(111)", "note": "It moves an atom of the slab by 1.12 Å, so it doesn't simply lie on the face as that was cut.", "rev-vdW-DF2": 7.87, "r²SCAN+rVV10": 8.52, "optB88-vdW": 7.9, "RPBE": 9.02}, {"member": "CsCl-type RuSi(110)", "note": "It moves an atom of the slab by 1.09 Å, so it doesn't simply lie on the face as that was cut.", "rev-vdW-DF2": 8.32, "r²SCAN+rVV10": 9.15, "optB88-vdW": 8.21, "RPBE": 9.68}, {"member": "Ir(111)", "rev-vdW-DF2": 7.34, "r²SCAN+rVV10": 7.85, "optB88-vdW": 7.46, "RPBE": 8.6}, {"member": "Ir(211)", "rev-vdW-DF2": 5.88, "r²SCAN+rVV10": 6.34, "optB88-vdW": 6.24, "RPBE": 7.33}, {"member": "IrAl(110)", "rev-vdW-DF2": 7.68, "r²SCAN+rVV10": 8.22, "optB88-vdW": 7.8, "RPBE": 8.88}, {"member": "IrSi(011)", "rev-vdW-DF2": 8.26, "r²SCAN+rVV10": 8.88, "optB88-vdW": 8.15, "RPBE": 9.24}, {"member": "MnP-type RhSi(011)", "rev-vdW-DF2": 8.19, "r²SCAN+rVV10": 8.93, "optB88-vdW": 7.97, "RPBE": 9.12}, {"member": "Mo(110)", "rev-vdW-DF2": 4.15, "r²SCAN+rVV10": 4.57, "optB88-vdW": 4.28, "RPBE": 5.38}, {"member": "Mo(321)", "rev-vdW-DF2": 4.35, "r²SCAN+rVV10": 4.87, "optB88-vdW": 4.6, "RPBE": 5.75}, {"member": "Mo₃Si(110)", "rev-vdW-DF2": 6.9, "r²SCAN+rVV10": 7.74, "optB88-vdW": 7.06, "RPBE": 8.33}, {"member": "NbSi₂(10-12)", "rev-vdW-DF2": 5.52, "r²SCAN+rVV10": 6.22, "optB88-vdW": 5.5, "RPBE": 6.85}, {"member": "NiAl(110)", "rev-vdW-DF2": 8.13, "r²SCAN+rVV10": 8.68, "optB88-vdW": 8.06, "RPBE": 9.33}, {"member": "NiSi(111)", "rev-vdW-DF2": 7.33, "r²SCAN+rVV10": 7.87, "optB88-vdW": 7.33, "RPBE": 8.61}, {"member": "NiSi₂(111)", "note": "It moves an atom of the slab by 1.09 Å, so it doesn't simply lie on the face as that was cut.", "rev-vdW-DF2": 8.72, "r²SCAN+rVV10": 9.7, "optB88-vdW": 8.6, "RPBE": 9.81}, {"member": "PtSi(011)", "rev-vdW-DF2": 7.85, "r²SCAN+rVV10": 8.45, "optB88-vdW": 7.66, "RPBE": 8.71}, {"member": "Rh(111)", "rev-vdW-DF2": 6.87, "r²SCAN+rVV10": 7.35, "optB88-vdW": 7.02, "RPBE": 8.18}, {"member": "Rh(211)", "rev-vdW-DF2": 5.58, "r²SCAN+rVV10": 6.03, "optB88-vdW": 5.89, "RPBE": 7.12}, {"member": "RhAl(110)", "rev-vdW-DF2": 7.96, "r²SCAN+rVV10": 8.6, "optB88-vdW": 8.01, "RPBE": 9.16}, {"member": "Ru(0001)", "rev-vdW-DF2": 6.1, "r²SCAN+rVV10": 6.65, "optB88-vdW": 6.26, "RPBE": 7.39}, {"member": "Ru(10-11)", "rev-vdW-DF2": 5.34, "r²SCAN+rVV10": 5.84, "optB88-vdW": 5.53, "RPBE": 6.68}, {"member": "Ru(10-15)", "rev-vdW-DF2": 4.96, "r²SCAN+rVV10": 5.51, "optB88-vdW": 5.26, "RPBE": 6.44}, {"member": "RuAl(100)", "rev-vdW-DF2": 7.78, "r²SCAN+rVV10": 8.8, "optB88-vdW": 7.68, "RPBE": 8.75}, {"member": "RuAl(110)", "rev-vdW-DF2": 6.09, "r²SCAN+rVV10": 6.55, "optB88-vdW": 6.22, "RPBE": 7.35}, {"member": "ScSi(010)", "rev-vdW-DF2": 6.75, "r²SCAN+rVV10": 7.47, "optB88-vdW": 6.47, "RPBE": 7.56}, {"member": "TaSi₂(10-12)", "rev-vdW-DF2": 5.59, "r²SCAN+rVV10": 6.28, "optB88-vdW": 5.57, "RPBE": 6.93}, {"member": "tetragonal MoSi₂(112)", "rev-vdW-DF2": 7.04, "r²SCAN+rVV10": 7.87, "optB88-vdW": 7.05, "RPBE": 8.36}, {"member": "tetragonal WSi₂(112)", "rev-vdW-DF2": 7.11, "r²SCAN+rVV10": 7.91, "optB88-vdW": 7.14, "RPBE": 8.44}, {"member": "γ-TiAl(110)", "rev-vdW-DF2": 5.54, "r²SCAN+rVV10": 6.3, "optB88-vdW": 5.44, "RPBE": 6.92}, {"member": "δ-Ni₂Si(100)", "rev-vdW-DF2": 7.93, "r²SCAN+rVV10": 8.55, "optB88-vdW": 7.93, "RPBE": 8.92}, {"member": "θ-CuAl₂(001)", "rev-vdW-DF2": 7.26, "r²SCAN+rVV10": 7.95, "optB88-vdW": 7.06, "RPBE": 8.17}], "agreement": {"margin": 0.05, "all methods but RPBE": {"on_each_member's_sign": {"agree": 36, "disagree": 0}, "on_each_pair's_order": {"agree": 559, "disagree": 32, "too_close_to_tell": 39}}, "all methods": {"on_each_member's_sign": {"agree": 36, "disagree": 0}, "on_each_pair's_order": {"agree": 554, "disagree": 41, "too_close_to_tell": 35}}, "r²SCAN+rVV10 against rev-vdW-DF2": {"on_each_member's_sign": {"agree": 36, "disagree": 0}, "on_each_pair's_order": {"agree": 582, "disagree": 17, "too_close_to_tell": 31}, "mean_difference": 0.677, "mean_absolute_difference_as_percent_of_the_mean_size": 9.9, "mean_absolute_difference_in_changes_between_members_as_percent_of_their_mean_size": 15.8}, "optB88-vdW against rev-vdW-DF2": {"on_each_member's_sign": {"agree": 36, "disagree": 0}, "on_each_pair's_order": {"agree": 589, "disagree": 9, "too_close_to_tell": 32}, "mean_difference": 0.0133, "mean_absolute_difference_as_percent_of_the_mean_size": 1.9, "mean_absolute_difference_in_changes_between_members_as_percent_of_their_mean_size": 13.9}, "RPBE against rev-vdW-DF2": {"on_each_member's_sign": {"agree": 36, "disagree": 0}, "on_each_pair's_order": {"agree": 589, "disagree": 17, "too_close_to_tell": 24}, "mean_difference": 1.23, "mean_absolute_difference_as_percent_of_the_mean_size": 18.0, "mean_absolute_difference_in_changes_between_members_as_percent_of_their_mean_size": 16.3}}}]}